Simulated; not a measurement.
{"formula": "Hf2TaMn9", "space_group": "R-3m", "property": "altermagnetism and spin splitting", "method": {"name": "r²SCAN", "program": "dft", "known_error": "Its classing of a given order agreed with a second analysis for all 137 antiferromagnets in our tests, so it is as sure as the calculated order and structure."}, "notes": ["The values leave out spin–orbit coupling.", "The remaining notes are on the crystal's structure and ground state.", "A non-collinear magnetic order, of which none was calculated, may be lower.", "r²SCAN can give a metal moments that are too large, or that the real one lacks, and can choose the wrong order.", "r²SCAN's large moments on Mn made several metals' volumes over 5% too large in our tests."], "caution": "The crystal's structure or ground state is in some doubt; see the notes after the results.", "structure": {"cell": {"a": 5.086, "c": 24.132}, "sites": [["Hf", "6c", 0, 0, 0.1386], ["Ta", "3a", 0, 0, 0], ["Mn", "3b", 0, 0, 0.5], ["Mn", "6c", 0, 0, 0.336], ["Mn", "18h", 0.1621, 0.8379, 0.2494]], "relaxed_in": "r²SCAN", "starting_structure": "a calculated one from the Alexandria database"}, "values": {"is_altermagnet": false, "largest_spin_moment_within_a_sphere_μB": 3.17}, "ground_state": {"method": "r²SCAN", "program": "dft", "energy_above_hull_meV_per_atom": 136, "magnetic_order": "antiferromagnetic"}, "notes_on_the_results": {"notes": ["In the calculated order, spins are opposed in 2/3 of the Mn3–Mn3 pairs at 2.47 Å and in all of the Mn2–Mn3 pairs at 2.48 Å. An element's sites are numbered as they come in the structure. The real crystal's pattern can be another.", "It isn't an altermagnet, since a translation takes one spin's atoms to the other's, which makes the two spins' bands the same at every k-point. None of the orders that were searched is one.", "The remaining notes are on the crystal's structure and ground state.", "In its magnetic order, a distortion strains the crystal by up to 1.9% and shifts atoms by up to 0.08 Å, which is averaged out in the structure that is given."]}}